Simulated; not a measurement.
{"material": "amorphous SiO₂/largely crystalline HfO₂ with an oxide layer of 75% Gd and 25% In", "family": "dipole layers between amorphous silica and largely crystalline hafnia", "design": {"dopant": "Gd", "codopant": "In", "share": 25}, "added_cations_1e14_per_cm2": {"Gd": 5.44, "In": 1.81}, "method": "Learned potentials made this structure. NEP89 quenched the two films, and PET-MAD relaxed them, and then, with every mass set to 25 u, melted the middle of the stack at 5000 K, held it at 3200 K for 4.5 ps, cooled it to 1400 K in 9 ps and then to 100 K, and relaxed it. r²SCAN in VASP at 420 eV (PAW, Γ point, dipole correction) then relaxed it for up to 12 steps, towards 0.12 eV/Å. Atoms tagged 0 stayed where the potentials put them, and those tagged 2 moved as one body. A threshold shift is the vacuum step of a blank, which is the same stack with a layer of HfO₂, less this stack's. The learned potential is poor for open 4f shells, so it melted Y in place of Gd, and only the DFT relaxation tells the two apart. There Gd is trivalent, with its 4f electrons held in the core, so their levels are left out of the gap. Our DFT code has no PAW file of Eu, Gd or Yb with 4f in the core, so VASP calculated these cells. The undoped ones are our DFT code's.", "check_against_measurements": "This method missed its check: for six elements, differences between mean shifts were 0.32 V off, where 0.25 was allowed and predicting no change gives 0.44. That supports a large change's direction, and not its size. The other quantities are unchecked. Measured with Gd alone, in other stacks: about −0.35 V from a cap of unknown dose, though +0.11 V without the gate's silicon overlayer (Caraveo-Frescas et al., Applied Physics Letters, 2012). No measured shift was compared for In.", "limits": "There is no silicon channel, gate metal or fixed charge, and the layer was put at the interface by hand. The potentials have no explicit long-range electrostatics. PET-MAD's energies favour large dipoles more than r²SCAN's do, so it probably exaggerates differences between layers. The slab's free faces can set its gap. The melt's height is fixed by an assumed volume for each oxide, which the added thickness mostly repeats.", "note": "This is one small glass. Its step scatters from glass to glass by 0.6 to 1.2 V, depending on the layer, so only the mean of many is a prediction. A state's shares are of its weight inside VASP's PAW spheres, and another division would give other shares.", "zero_of_the_shifts": "The blank only adds HfO₂ to HfO₂, which should shift nothing, yet its vacuum step lies 0.26 ± 0.05 V from that of the stack with no layer, for an unknown cause. So the zero of these shifts is unsure by about that much, and those from the blank were mostly more negative than the measured ones.", "threshold_shift_of_all_cells_V": {"mean": -0.324, "standard_error": 0.075, "cells": 127, "mean_from_the_stack_with_no_layer": -0.064}, "r2SCAN": {"vacuum_step_hafnia_less_silica_eV": -0.74, "slab_gap_eV": 4.115, "highest_filled_state_shares": {"O": 0.91, "Si": 0.0, "Hf": 0.04, "Gd": 0.03, "In": 0.01}, "lowest_empty_state_shares": {"O": 0.37, "Si": 0.06, "Hf": 0.05, "Gd": 0.23, "In": 0.29}, "threshold_shift_V": -1.114, "largest_force_left_eV_per_angstrom": 1.482, "dopants": {"Gd": {"effective_coordination_number": 4.83, "oxygen_bond_angstrom": 2.271, "share_of_its_oxygens_on_Si": 0.72, "share_of_its_oxygens_on_Hf": 0.52}, "In": {"effective_coordination_number": 4.77, "oxygen_bond_angstrom": 2.124, "share_of_its_oxygens_on_Si": 0.8, "share_of_its_oxygens_on_Hf": 0.1}}, "Si_O_Si_bridges": 36, "oxygens_on_one_Si": 24, "O_O_bonds": 0}, "structure_from_the_learned_potentials": {"cell_angstrom": [10.5, 10.5, 29.0], "elements": "O O O O O O O O O O Si O O Si O Si O Si Si Si O O Si O Si Si O O O O O O O O O Si Si Si Si O O O O Si Si Si Si O O O O O O Si O Si Si Si O Si Si O O O Si O O O O O O O Hf O O Hf O O O Hf Hf O Hf O Hf Hf Hf Hf O Hf O O Hf O O O Hf Hf Hf O O O O O O O O O O O O Hf Hf O Hf Hf O O O Hf O O Hf O O O O O Hf O O O O O O Hf O O Hf O O O O Hf O O O Gd Gd O Gd Gd Gd Gd O O O O In O O In O O", "tags": "00000010100110011001011100111000000101111111001101010010101110101011111111121122221111221121212211222221111222121122121111112121212212212211222211111111111111111111", "positions_angstrom": [[5.554, 1.892, 6.266], [6.562, 4.452, 5.758], [10.26, 9.547, 7.704], [0.335, 1.472, 8.822], [4.855, 10.169, 7.631], [3.696, 0.195, 5.29], [6.356, 3.68, 11.752], [0.95, 10.071, 5.377], [1.645, 1.392, 12.141], [6.982, 8.707, 7.732], [5.445, 3.518, 6.56], [1.799, 6.279, 16.203], [4.996, 1.939, 13.972], [2.313, 3.588, 6.194], [0.058, 5.784, 7.969], [3.643, 6.651, 9.469], [1.044, 9.409, 12.576], [0.138, 5.9, 6.355], [1.889, 1.726, 8.426], [1.956, 8.818, 13.843], [4.656, 7.613, 8.536], [2.054, 6.933, 9.171], [3.201, 5.51, 16.011], [7.894, 3.643, 9.675], [2.177, 0.62, 5.75], [10.296, 10.442, 9.032], [6.578, 7.068, 17.874], [0.733, 8.401, 14.793], [6.896, 1.339, 10.599], [8.821, 9.131, 5.673], [3.919, 3.954, 6.102], [5.776, 3.847, 8.15], [0.394, 7.495, 6.005], [2.238, 0.575, 7.358], [6.264, 9.827, 5.49], [7.818, 3.372, 18.253], [7.304, 8.705, 6.118], [6.136, 2.467, 14.978], [0.765, 5.934, 9.424], [9.49, 7.432, 13.05], [8.802, 10.293, 9.702], [6.298, 5.699, 10.115], [3.957, 7.069, 10.997], [2.765, 3.87, 10.162], [7.601, 5.665, 6.2], [6.919, 4.729, 8.954], [7.454, 10.318, 10.633], [6.71, 4.554, 17.885], [7.612, 5.646, 7.823], [3.713, 5.002, 9.388], [9.173, 5.46, 5.754], [3.313, 9.983, 11.309], [2.057, 3.175, 7.741], [10.387, 9.056, 6.161], [0.928, 9.993, 10.122], [5.102, 0.3, 6.146], [6.565, 5.298, 11.698], [5.566, 8.991, 8.496], [1.267, 4.492, 9.982], [1.765, 10.447, 11.472], [7.541, 2.773, 11.044], [7.103, 7.134, 5.663], [5.684, 6.104, 12.801], [1.957, 2.213, 5.328], [9.616, 6.163, 12.068], [1.336, 4.87, 5.844], [6.092, 9.426, 10.018], [8.121, 5.584, 11.913], [6.96, 1.252, 15.654], [10.262, 6.488, 10.588], [2.8, 2.249, 9.735], [7.613, 9.687, 12.103], [4.75, 3.091, 18.092], [10.422, 1.199, 17.686], [8.538, 4.153, 19.493], [1.35, 7.16, 22.178], [8.417, 1.158, 20.013], [7.037, 9.52, 18.355], [8.35, 5.795, 23.654], [10.101, 4.496, 23.282], [4.853, 1.911, 22.181], [4.853, 5.792, 23.65], [10.062, 5.623, 19.582], [5.32, 3.286, 16.17], [3.056, 0.513, 19.64], [8.813, 0.948, 16.28], [6.599, 9.744, 23.28], [6.603, 4.499, 23.281], [10.486, 4.04, 15.389], [6.508, 0.477, 19.597], [6.599, 8.272, 21.888], [1.375, 1.674, 20.066], [1.35, 1.91, 22.182], [1.244, 6.883, 20.043], [1.349, 8.6, 23.703], [8.348, 0.542, 23.657], [4.974, 8.336, 18.128], [10.294, 0.403, 19.518], [10.098, 9.746, 23.281], [3.101, 3.021, 21.896], [10.101, 3.022, 21.894], [8.347, 8.601, 23.7], [4.854, 3.352, 23.707], [10.091, 6.779, 17.894], [8.3, 6.811, 20.01], [3.125, 7.315, 18.338], [4.692, 9.75, 19.54], [4.847, 0.542, 23.652], [10.101, 8.271, 21.891], [3.1, 8.273, 21.89], [4.665, 9.615, 16.711], [8.35, 7.16, 22.175], [2.928, 5.611, 19.417], [8.734, 9.438, 15.957], [4.85, 7.16, 22.176], [3.102, 4.496, 23.283], [8.345, 6.706, 15.884], [1.351, 5.791, 23.651], [9.6, 1.192, 14.546], [6.532, 5.822, 19.572], [1.562, 9.623, 19.669], [8.794, 2.964, 17.093], [1.191, 8.192, 18.252], [3.384, 1.578, 17.897], [8.351, 3.353, 23.707], [9.806, 9.157, 18.591], [10.098, 5.743, 21.695], [6.669, 2.182, 18.435], [8.351, 1.909, 22.182], [1.868, 9.606, 17.056], [1.35, 3.349, 23.71], [3.093, 0.494, 21.696], [4.8, 1.755, 20.052], [3.1, 5.745, 21.696], [10.096, 0.493, 21.697], [3.112, 0.237, 16.158], [4.85, 8.6, 23.704], [6.598, 0.494, 21.696], [8.395, 8.113, 17.46], [4.68, 4.516, 19.532], [1.347, 0.541, 23.655], [6.602, 5.744, 21.693], [6.603, 3.022, 21.893], [3.099, 9.747, 23.281], [7.236, 3.653, 14.532], [5.004, 7.02, 20.034], [3.158, 3.987, 11.758], [9.41, 9.491, 13.635], [6.559, 5.469, 15.801], [2.201, 1.983, 15.553], [4.771, 8.783, 12.039], [10.409, 6.256, 15.05], [2.942, 2.457, 13.536], [1.005, 3.104, 17.021], [3.166, 4.697, 14.544], [1.188, 4.516, 19.045], [3.211, 4.459, 17.369], [8.79, 2.519, 11.996], [9.345, 3.265, 13.804], [2.935, 10.05, 14.283], [4.591, 6.346, 16.064], [3.587, 5.773, 12.781], [10.407, 5.081, 12.994], [3.062, 7.711, 13.365]]}, "structure_after_r2SCAN": {"cell_angstrom": [10.5, 10.5, 29.0], "elements": "O O O O O O O O O O Si O O Si O Si O Si Si Si O O Si O Si Si O O O O O O O O O Si Si Si Si O O O O Si Si Si Si O O O O O O Si O Si Si Si O Si Si O O O Si O O O O O O O Hf O O Hf O O O Hf Hf O Hf O Hf Hf Hf Hf O Hf O O Hf O O O Hf Hf Hf O O O O O O O O O O O O Hf Hf O Hf Hf O O O Hf O O Hf O O O O O Hf O O O O O O Hf O O Hf O O O O Hf O O O Gd Gd O Gd Gd Gd Gd O O O O In O O In O O", "tags": "00000010100110011001011100111000000101111111001101010010101110101011111111121122221111221121212211222221111222121122121111112121212212212211222211111111111111111111", "positions_angstrom": [[5.554, 1.892, 6.266], [6.562, 4.452, 5.758], [10.26, 9.547, 7.704], [0.335, 1.472, 8.822], [4.855, 10.169, 7.631], [3.696, 0.195, 5.29], [6.598, 3.656, 11.731], [0.95, 10.071, 5.377], [1.53, 1.37, 12.125], [6.982, 8.707, 7.732], [5.445, 3.518, 6.56], [2.24, 6.008, 15.96], [5.151, 1.312, 13.841], [2.313, 3.588, 6.194], [0.058, 5.784, 7.969], [3.684, 6.673, 9.486], [1.145, 9.371, 12.823], [0.138, 5.9, 6.355], [1.889, 1.726, 8.426], [2.087, 8.621, 13.98], [4.656, 7.613, 8.536], [2.083, 6.954, 9.234], [3.604, 5.206, 15.752], [7.955, 3.645, 9.596], [2.177, 0.62, 5.75], [10.296, 10.442, 9.032], [6.97, 7.01, 17.369], [1.302, 8.293, 15.37], [6.855, 1.349, 10.506], [8.821, 9.131, 5.673], [3.919, 3.954, 6.102], [5.776, 3.847, 8.15], [0.394, 7.495, 6.005], [2.238, 0.575, 7.358], [6.264, 9.827, 5.49], [8.268, 3.169, 17.685], [7.304, 8.705, 6.118], [6.398, 2.08, 14.664], [0.808, 5.922, 9.394], [10.146, 7.245, 13.076], [8.756, 10.314, 9.614], [6.376, 5.682, 10.154], [4.115, 7.086, 10.997], [2.848, 3.861, 10.029], [7.601, 5.665, 6.2], [6.919, 4.729, 8.954], [7.401, 10.322, 10.529], [7.165, 4.361, 17.278], [7.612, 5.646, 7.823], [3.771, 5.036, 9.299], [9.173, 5.46, 5.754], [3.242, 9.973, 11.244], [2.057, 3.175, 7.741], [10.387, 9.056, 6.161], [0.737, 9.943, 10.296], [5.102, 0.3, 6.146], [6.744, 5.281, 11.7], [5.566, 8.991, 8.496], [1.353, 4.491, 9.94], [1.704, 10.376, 11.572], [7.671, 2.694, 10.92], [7.103, 7.134, 5.663], [5.823, 5.921, 12.86], [1.957, 2.213, 5.328], [9.816, 6.048, 12.039], [1.336, 4.87, 5.844], [6.035, 9.457, 9.987], [8.211, 5.838, 12.022], [7.126, 0.874, 15.439], [10.263, 6.436, 10.514], [2.85, 2.219, 9.684], [7.526, 9.632, 11.984], [5.204, 2.815, 17.759], [10.749, 0.634, 17.136], [8.94, 3.958, 18.934], [1.793, 6.778, 21.544], [8.909, 0.896, 19.46], [8.001, 9.73, 17.522], [8.793, 5.412, 23.02], [10.543, 4.113, 22.649], [5.296, 1.529, 21.547], [5.296, 5.409, 23.016], [10.512, 5.352, 18.946], [5.562, 2.963, 15.765], [3.498, -0.022, 18.92], [8.935, 0.396, 16.106], [7.041, 9.362, 22.646], [7.046, 4.116, 22.647], [11.121, 3.568, 14.976], [7.02, 0.232, 18.979], [7.042, 7.889, 21.254], [1.819, 1.228, 19.357], [1.792, 1.527, 21.548], [1.635, 6.578, 19.375], [1.792, 8.218, 23.069], [8.791, 0.16, 23.024], [5.15, 7.948, 17.256], [10.755, -0.105, 18.981], [10.541, 9.363, 22.647], [3.544, 2.638, 21.263], [10.543, 2.639, 21.261], [8.79, 8.218, 23.066], [5.297, 2.969, 23.074], [10.469, 6.353, 17.185], [8.74, 6.59, 19.38], [3.527, 6.947, 17.877], [5.352, 9.453, 18.646], [5.29, 0.16, 23.019], [10.543, 7.889, 21.257], [3.543, 7.89, 21.257], [5.498, 9.117, 15.694], [8.793, 6.777, 21.542], [3.295, 5.264, 18.914], [9.001, 8.99, 15.309], [5.292, 6.777, 21.542], [3.544, 4.113, 22.649], [8.658, 6.288, 15.404], [1.794, 5.408, 23.018], [9.646, 0.799, 14.316], [6.944, 5.619, 18.974], [1.956, 9.176, 19.067], [9.261, 2.572, 16.612], [1.718, 7.887, 17.363], [3.882, 1.32, 17.378], [8.794, 2.97, 23.074], [10.384, 8.685, 17.902], [10.54, 5.36, 21.062], [7.124, 2.012, 17.966], [8.793, 1.526, 21.549], [3.271, 9.369, 16.969], [1.792, 2.967, 23.077], [3.536, 0.111, 21.063], [5.249, 1.412, 19.454], [3.543, 5.362, 21.063], [10.539, 0.111, 21.064], [4.151, 0.119, 15.621], [5.293, 8.217, 23.07], [7.04, 0.111, 21.063], [8.825, 7.768, 16.907], [5.176, 4.268, 19.089], [1.79, 0.158, 23.021], [7.045, 5.361, 21.059], [7.046, 2.64, 21.26], [3.542, 9.364, 22.647], [7.516, 3.196, 14.177], [5.414, 6.745, 19.459], [3.356, 3.907, 11.58], [9.36, 9.348, 13.242], [6.872, 5.204, 15.149], [2.615, 1.467, 15.168], [4.708, 8.889, 12.241], [10.802, 5.817, 14.876], [3.14, 2.325, 13.295], [1.4, 2.475, 16.73], [3.544, 4.417, 14.304], [1.554, 4.144, 18.546], [3.655, 4.157, 17.037], [8.963, 2.283, 11.729], [9.759, 2.796, 13.55], [3.363, 9.656, 14.018], [4.924, 6.162, 15.788], [3.736, 5.673, 12.609], [10.474, 4.756, 12.745], [2.83, 7.366, 13.281]]}, "run_times": ["melt and quench of 2 cells with the learned potential PET-MAD, 64 runs (164 atoms): 2,525 to 8,018 s each on 4 vCPUs (AMD EPYC, Intel Xeon).", "r²SCAN relaxation in VASP, 128 runs (164 atoms): 1,011 to 12,956 s each on 16 vCPUs (AMD EPYC, Intel Xeon).", "HSE06 single point in VASP, 4 runs (164 atoms): 1,352 to 2,880 s each on 16 vCPUs (AMD EPYC)."]}